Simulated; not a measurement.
{"formula": "RbUPuO6", "space_group": "C2/m", "property": "electric field gradients and quadrupole couplings", "method": {"name": "r²SCAN+U (U = 1 eV on uranium and 1 eV on Pu)", "program": "dft", "known_error": "In our tests on 74 crystals, none a known magnet or with a U, 83 quadrupole couplings lay typically 10% from the measured ones, but small ones can be far off, and in four salts with nearly degenerate d orbitals Fe's Mössbauer splittings were mostly 1.6 to 3 times too large."}, "notes": ["The gradients are for atoms at rest. Vzz is the tensor's principal value of largest size. A coupling is the size of eQVzz/h, for the isotope's tabulated quadrupole moment Q (Stone, IAEA, INDC(NDS)-0833, 2021). A site's number counts its element's sites in the structure's order.", "Spin–orbit coupling is left out, which can move the gradients at and beside U and Pu. In our tests it moved some heavy elements' by next to nothing, and Bi's in Bi₂Se₃ by over half.", "The gradients are those of the magnetic state, whose order, uneven filling of the orbitals or slight distortion can give a site a gradient or an asymmetry that the structure's symmetry forbids. Where it makes a site's atoms differ, the largest is given. An NQR line leaves out the hyperfine field of that order, which would split it.", "The remaining notes are on the crystal's structure and ground state.", "In our tests on UO₂, CeO₂ and CeF₃, the gap in r²SCAN+U was about 1 to 3 eV too narrow (against the measured gaps in Chen and Kaltsoyannis, J. Phys. Chem. C 126, 11426, 2022; Lukens et al., Chemical Science, 2023; and Itoh et al., Journal of Luminescence, 2009).", "r²SCAN+U can choose the wrong magnetic order, or give one to a crystal that really has none."], "caution": "Some of these results are doubtful; see the notes after them.", "structure": {"cell": {"a": 13.707, "b": 7.774, "c": 7.977, "beta": 125.4}, "sites": [["Rb", "4i", 0.4027, 0, 0.6696], ["U", "2a", 0, 0, 0], ["U", "2c", 0, 0, 0.5], ["Pu", "4e", 0.25, 0.25, 0], ["O", "4i", 0.0626, 0, 0.3004], ["O", "4i", 0.3196, 0, 0.0695], ["O", "8j", 0.1202, 0.1855, 0.6747], ["O", "8j", 0.1231, 0.1943, 0.0615]], "relaxed_in": "r²SCAN+U (U = 1 eV on uranium and 1 eV on Pu)", "starting_structure": "a calculated one from the Alexandria database"}, "values": {"sites": {"Rb": {"Vzz_1e21_V_per_m2": 1.01, "asymmetry": 0.71, "Vzz_axis": "at 77° to its shortest bond (to O)", "isotope": "87Rb", "quadrupole_coupling_size_MHz": 3.26, "highest_NQR_line_MHz": 1.76}, "U1": {"Vzz_1e21_V_per_m2": null}, "U2": {"Vzz_1e21_V_per_m2": null}, "Pu": {"Vzz_1e21_V_per_m2": null}, "O1": {"Vzz_1e21_V_per_m2": 2.54, "asymmetry": 0.45, "isotope": "17O", "quadrupole_coupling_size_MHz": 1.57, "highest_NQR_line_MHz": 0.455}, "O2": {"Vzz_1e21_V_per_m2": 3.99, "asymmetry": 0.73, "isotope": "17O", "quadrupole_coupling_size_MHz": 2.47, "highest_NQR_line_MHz": 0.683}, "O3": {"Vzz_1e21_V_per_m2": 3.15, "asymmetry": 0.67, "isotope": "17O", "quadrupole_coupling_size_MHz": 1.95, "highest_NQR_line_MHz": 0.545}, "O4": {"Vzz_1e21_V_per_m2": 3.53, "asymmetry": 0.51, "isotope": "17O", "quadrupole_coupling_size_MHz": 2.18, "highest_NQR_line_MHz": 0.626}}}, "ground_state": {"method": "r²SCAN+U", "program": "dft", "energy_above_hull_meV_per_atom": 107, "magnetic_order": "ferromagnetic"}, "notes_on_the_results": {"notes": ["In 10²¹ V/m², Vzz comes out as +4.8 (asymmetry 0.88) at U1, +2.7 (asymmetry 0.09) at U2 and −14.6 (asymmetry 0.98) at Pu. That isn't given as a value, since the f shell may be partly filled, and this calculation can't be relied on for which of its orbitals are filled.", "Where the asymmetry is near 1, Vzz's sign and axis say little.", "The remaining notes are on the crystal's structure and ground state.", "The crystal's relaxation began in space group Imma with 18 atoms in the primitive cell, and didn't keep that symmetry.", "The ground state's moments on plutonium are the spins alone, without the orbital moments that spin–orbit coupling brings. The real moments on plutonium, and their order, may be quite different, or they may vanish.", "The electrons with a U may settle in several states, and this is the lowest that a search found in this cell. An order of f orbitals can distort a crystal far more here than it really does."]}, "run_times": {"this_property": ["r²SCAN+U single point with electric field gradients (18 atoms, 120 k-points, spin-polarised): 1.9 min on 16 vCPUs (Intel Xeon)."]}}